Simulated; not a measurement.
{"subject": "Segregation of Sb in place of Si to the coincidence interface of Pnma NiSi(010) with Ta-terminated WC-type TaN(0001)", "series": ["Guests in place of Si at the coincidence interface of Pnma NiSi(010) with Ta-terminated WC-type TaN(0001), in which the guest changes", "Sb in place of Si at the interfaces of NiSi (MnP type), in which the other material or the faces that meet changes"], "method": "Plane-wave PAW r²SCAN, at a cutoff of 510 eV, with no spin–orbit coupling, zero-point energy or entropy. The periodic cell has 277 sites and one guest for every 1.42 nm² of the interface, 7.6 Å from its images. Its size is fixed, and its second interface, whose atoms are held, is 12.4 Å away across the NiSi. The learned potential PET-MAD proposed forms at the interface from 98 starts. r²SCAN relaxed 9 of those forms, mostly the likeliest to be lowest. The perfect crystal, in a cell of 96 sites, was searched likewise. Throughout, the perfect crystal included, the guest replaces one Si atom. It may prefer another sort of site, which isn't compared here. A guest beside a vacancy wasn't tried, and a large one may lie lower there. Nor was it tried on the sites of the TaN or inside that, where it may lie lower. Relaxations ran to 0.015 eV/Å, looser than the program's default, on 3 k-points with a Gaussian smearing of 0.25 eV. Each energy is a single point on 19 k-points, at a smearing of 0.15 eV, with a search for lower electronic states, extrapolated to no smearing. In those the program solves a few k-points and interpolates to the rest, which isn't its default, and the search's trials take a coarser mesh. The other cells' meshes are about as dense. The other methods are such single points on r²SCAN's lowest structures, scaled to their own volume of NiSi: PBEsol (480 eV, lengths × 0.9978) and RPBE (480 eV, lengths × 1.0162). Neighbours are an element's atoms up to 1.25 times as far as its nearest. A segregation energy is a form's energy less that of the guest's lowest form in the perfect crystal, so a negative one means that the interface binds it. Whether the guest would dissolve or precipitate isn't tested.", "known_errors": "In our tests on 6 cases at interfaces, twice the area moved the lowest segregation energy by 0.04 eV on average (8% of the mean size, and at most 0.11 eV), and the change in the work of separation by 0.07 eV on average (8% of the mean size, and at most 0.18 eV). Harder searches on other potentials found a form over 0.05 eV lower, in the bulk or at the interface, in none of 20 random cases, and on the faces in 4 of 20. None of those tests had a compound wire or SiO2. ", "lab_check": "Too few measurements could be compared to pass or fail our segregation energies at interfaces. Against the only one, a loosely measured enthalpy at Al's interface with Al₂O₃, r²SCAN bound the guest too weakly, by 57% of the measured size.", "clean_interface": {"method": "r²SCAN", "surface_cells_of_wire_and_partner": [5, 19], "angle_between_their_shortest_lattice_vectors_deg": 7.4, "wire_strain_percent": 0, "partner_principal_strains_percent": [3.5, -3.0], "wire_thickness_A": 12.4, "partner_thickness_A": 10.9, "wire_atoms_in_a_full_layer": 20, "wire_atoms_added_at_the_interface": 4, "wires_outer_layers": [{"atoms": 24, "spacing_from_the_partners_first_layer_A": 2.2}], "pairs_across_the_interface": {"Ni-N": {"shortest_A": 3.49}, "Ni-Ta": {"shortest_A": 2.49, "within_3.53_A": {"pairs_per_nm2": 27.4, "mean_A": 2.88}}, "Si-N": {"shortest_A": 3.63}, "Si-Ta": {"shortest_A": 2.53, "within_3.37_A": {"pairs_per_nm2": 25.3, "mean_A": 2.79}}}, "work_of_separation_J_m2": 4.55, "parted_face": "The faces keep the interface's own arrangement or number of atoms, so they aren't both perfect.", "work_of_adhesion_against_a_perfect_face_J_m2": 4.51, "work_of_parting_one_layer_within_the_wire_J_m2": 3.08, "found_by": "learned potentials' searches over translations and the number of the wire's formula units, with the lowest forms relaxed in r²SCAN. The orientation and termination were chosen, and the interface was kept sharp.", "antisites": "The clean interface already has Si near a site of the crystal's Ni (1.1 Å from the plane). Sites here are named by their atoms in the clean cell. So a guest or vacancy in such an atom's place is really on the other sublattice, and its binding includes that antisite's removal, while the other element in its place restores the crystal's order."}, "in_the_perfect_crystal": [{"form": "in place of Si", "r²SCAN": {"site_without_the_guest": {"neighbours": "6 Ni at a mean 2.34 Å and 4 Si at a mean 2.91 Å", "Voronoi_volume_A3": 12.3}, "guest_to_neighbours_A": {"Ni": [2.41, 2.43, 2.43, 2.48, 2.48, 2.5], "Si": [2.79, 2.79, 3.11, 3.19, 3.31, 3.31, 3.37, 3.37, 3.4, 3.4]}, "guest_Voronoi_volume_A3": 14.0, "largest_move_of_the_host_A": 0.14, "guest_Bader_charge_e": 0.38}}], "at_the_interface": [{"form": "in place of Si, 3.0 Å from the plane", "such_places_per_nm2": 0.7, "r²SCAN": {"site_without_the_guest": {"neighbours": "6 Ni at a mean 2.37 Å and 5 Si at a mean 2.91 Å", "Voronoi_volume_A3": 12.7}, "guest_to_neighbours_A": {"Ni": [2.48, 2.49, 2.49, 2.55, 2.55, 2.57], "Si": [2.78, 2.81, 2.9, 2.98, 3.23, 3.36, 3.37, 3.43]}, "guest_Voronoi_volume_A3": 14.7, "largest_move_of_the_host_A": 0.3, "guest_Bader_charge_e": 0.34, "segregation_energy_eV": -0.42}}, {"form": "in place of Si, 1.0 Å from the plane", "such_places_per_nm2": 0.7, "r²SCAN": {"site_without_the_guest": {"neighbours": "5 Ni at a mean 2.40 Å, 3 Ta at a mean 2.76 Å and 7 Si at a mean 3.30 Å", "Voronoi_volume_A3": 13.9}, "guest_to_neighbours_A": {"Ni": [2.41, 2.44, 2.52, 2.57, 2.61], "Ta": [2.77, 2.81, 2.92], "Si": [3.06, 3.1, 3.19, 3.29, 3.48, 3.53, 3.65, 3.69]}, "guest_Voronoi_volume_A3": 15.3, "largest_move_of_the_host_A": 0.18, "guest_Bader_charge_e": -0.04, "segregation_energy_eV": -0.36}}, {"form": "in place of Si, 1.2 Å from the plane (the roomiest site)", "such_places_per_nm2": 0.7, "r²SCAN": {"site_without_the_guest": {"neighbours": "4 Ni at a mean 2.46 Å, 4 Si at a mean 2.75 Å and 3 Ta at a mean 2.80 Å", "Voronoi_volume_A3": 13.9}, "guest_to_neighbours_A": {"Ni": [2.47, 2.53, 2.56, 2.7], "Si": [2.72, 2.77, 2.98, 3.0, 3.26], "Ta": [2.84, 2.86, 2.88]}, "guest_Voronoi_volume_A3": 15.3, "largest_move_of_the_host_A": 0.26, "guest_Bader_charge_e": -0.14, "segregation_energy_eV": -0.36}}, {"form": "in place of Si, 2.8 Å from the plane", "such_places_per_nm2": 0.7, "r²SCAN": {"site_without_the_guest": {"neighbours": "6 Ni at a mean 2.32 Å and 9 Si at a mean 3.16 Å", "Voronoi_volume_A3": 12.5}, "guest_to_neighbours_A": {"Ni": [2.37, 2.41, 2.45, 2.47, 2.53, 2.55], "Si": [2.86, 3.05, 3.14, 3.18, 3.27, 3.32, 3.35, 3.37, 3.42]}, "guest_Voronoi_volume_A3": 14.5, "largest_move_of_the_host_A": 0.25, "guest_Bader_charge_e": 0.38, "segregation_energy_eV": -0.34}}, {"form": "in place of Si, 2.8 Å from the plane", "such_places_per_nm2": 0.7, "r²SCAN": {"site_without_the_guest": {"neighbours": "6 Ni at a mean 2.34 Å and 6 Si at a mean 2.98 Å", "Voronoi_volume_A3": 12.2}, "guest_off_that_site_A": 0.37, "guest_to_neighbours_A": {"Ni": [2.52, 2.52, 2.54, 2.56, 2.56, 2.6], "Si": [2.74, 2.96, 2.99, 3.07, 3.16, 3.28, 3.42]}, "guest_Voronoi_volume_A3": 15.1, "largest_move_of_the_host_A": 0.63, "guest_Bader_charge_e": 0.3, "segregation_energy_eV": -0.27}}, {"form": "in place of Si, 2.9 Å from the plane", "such_places_per_nm2": 0.7, "r²SCAN": {"site_without_the_guest": {"neighbours": "7 Ni at a mean 2.40 Å and 7 Si at a mean 3.11 Å", "Voronoi_volume_A3": 12.4}, "guest_to_neighbours_A": {"Ni": [2.36, 2.43, 2.47, 2.56, 2.56, 2.63, 2.64], "Si": [2.81, 2.94, 3.05, 3.24, 3.25, 3.29, 3.33, 3.45]}, "guest_Voronoi_volume_A3": 14.1, "largest_move_of_the_host_A": 0.21, "guest_Bader_charge_e": 0.34, "segregation_energy_eV": -0.26}}, {"form": "in place of Si, 1.1 Å from the plane (the tightest site)", "such_places_per_nm2": 0.7, "r²SCAN": {"site_without_the_guest": {"neighbours": "6 Ni at a mean 2.33 Å, 3 Ta at a mean 2.76 Å and 6 Si at a mean 3.35 Å", "Voronoi_volume_A3": 11.7}, "guest_to_neighbours_A": {"Ni": [2.31, 2.36, 2.37, 2.49, 2.55, 2.62], "Ta": [2.79, 2.84, 3.0], "Si": [2.97, 3.29, 3.3, 3.46, 3.51, 3.61]}, "guest_Voronoi_volume_A3": 13.4, "largest_move_of_the_host_A": 0.2, "guest_Bader_charge_e": 0.0, "segregation_energy_eV": 0.63}}], "lowest_form": {"segregation_energy_eV": {"r²SCAN": -0.42, "PBEsol": -0.44, "RPBE": -0.44}, "agreement": "The methods agree on the sign. In r²SCAN, PBEsol and RPBE the interface binds the guest. They span 0.02 eV, or 5% of the largest."}, "cohesion": {"method": "The cell is parted between its two materials by 13 Å of vacuum, with a dipole correction, and relaxed. The change in the work of separation is the guest's energy on the faces less that in its lowest form at the interface (Rice and Wang's measure), so a positive one strengthens it and a negative one embrittles it. This is ideal brittle parting, with no plasticity, and it matters only as far as the guest gathers there. r²SCAN relaxed 9 of the potential's forms on the faces. The two materials stay joined at the cell's second interface.", "lab_check": "This sort missed its lab check, of the sign of a guest's effect on adhesion. With the guest in the lowest form that counted on either face, r²SCAN (in some cases r²SCAN+rVV10) had the right sign in 12 of 13 cases where it lowers a measured adhesion, and in 6 of 11 where it raises one (3 of 11 before we found values on oxides' faces unsound, and stopped counting them). With the guest kept on the wire's face those were 9 of 13 and 9 of 11. Most of the measurements are loose, and a bare face can be far more reactive than a real one.", "doubts": ["Some of these results are doubtful; see the notes after them."], "with_the_guest_on_the_face_of_the_wire": {"form": "in place of Si, 0.8 Å beyond the outermost plane of the face of NiSi", "r²SCAN": {"site_without_the_guest": {"neighbours": "3 Ni at a mean 2.39 Å and 4 Si at a mean 2.60 Å"}, "guest_off_that_site_A": 0.83, "guest_to_neighbours_A": {"Ni": [2.59, 2.73, 2.79], "Si": [2.71, 2.83, 3.16]}, "largest_move_of_the_host_A": 0.12, "guest_Bader_charge_e": 0.12, "change_in_work_function_eV": -0.04, "segregation_energy_eV": -2.23}, "change_in_work_of_separation_eV_per_guest": {"r²SCAN": -1.81, "PBEsol": -1.62, "RPBE": -1.58}, "at_this_coverage": {"r²SCAN": {"J_m2": -0.2, "percent_of_the_clean_work": -4.5}}, "agreement": "The methods agree on the sign. In r²SCAN, PBEsol and RPBE it lowers the work of this parting, which may not be the easiest. They span 0.23 eV, or 13% of the largest."}, "with_the_guest_on_the_face_of_the_other_material": "No form there counted, so there's no value, though that parting may be the easier one.", "notes_on_the_results": {"doubts": ["In r²SCAN, on the faces, the cell without the guest is magnetic, which may be an artefact.", "The clean NiSi parts more easily within itself, so this isn't where the joint would break, and its own atoms may also gain by staying on the other face."]}}, "structure": {"about": "The lowest form at the interface, relaxed in r²SCAN, in Å, from the guest outwards. The interface is normal to z.", "cell": [[5.11, 5.57, 0.0], [-15.33, 11.14, 0.0], [-0.8, 1.39, 23.283]], "atoms": "Sb 0.00 0.00 0.00; Ni 1.41 -0.61 -1.95; Ni 0.51 1.12 2.16; Ni -1.20 -1.24 -1.80; Ni -1.02 2.34 0.01; Ni 1.61 1.97 0.16; Ni -0.77 -1.54 1.91; Si 1.50 -1.12 2.05; Si -2.10 1.03 -1.57; Si 2.27 -1.80 -0.23; Si -2.53 -1.55 0.15; Si -1.78 1.75 2.04; Si 0.46 -2.81 -1.79; Si 0.58 2.89 -1.64; Si -0.25 0.08 -3.42; Ni -1.06 -3.34 -0.05; Ni -2.87 -0.27 2.03; Si 2.95 1.04 -1.68; Si 2.97 1.02 1.84; Ni -3.59 1.52 0.18; Ni 1.43 1.58 -3.39; Si 0.87 3.44 1.93; Ni -3.72 -0.51 -1.59; Ni -1.13 2.27 -3.21; Si 0.24 -3.68 1.89; Ni 3.73 -1.19 1.49; Ni 1.42 -3.99 -0.04; Ta -1.26 -0.06 4.10; Ni 3.89 -1.20 -1.81; Ta 1.71 0.26 4.21; Si 2.28 -1.88 -3.56; Si -2.82 3.73 0.16; Ni -1.26 4.15 1.81; Si -2.83 -1.81 -3.32; Ni -1.20 4.35 -1.56; Si 4.81 0.02 -0.10; Ta 0.61 -2.38 4.14; Si 2.82 -3.50 1.84; Ta -0.26 2.60 4.16; Ni -1.15 -3.35 -3.43; Ni 3.94 -3.29 -0.11; Ni -3.72 1.59 -3.17; Ni -1.28 -1.21 -5.02; Si -5.33 -0.01 0.06; Ni 1.28 -0.57 -5.19; Ta -2.35 -2.67 4.04; Si -2.12 1.02 -4.85; Ni 1.40 -4.04 -3.50; Ni -5.12 0.73 2.14; Si -4.69 2.79 -1.41; Si -2.86 3.76 -3.13; N 0.10 0.92 5.59; Ta -3.18 2.25 4.13; Si 2.95 -4.57 -1.76; Si 0.43 2.91 -4.93; Si -4.57 2.90 1.98; Ta 3.57 -2.11 4.06; N -0.98 -1.71 5.55; Si 0.41 -2.77 -5.19; Si 4.83 0.04 -3.49; Si 2.97 0.93 -5.09; Ta -4.26 -0.42 4.18; N 1.99 -1.42 5.59; Ta 4.64 0.53 4.02; Ni 3.97 -3.35 -3.43; Ni -3.81 -0.50 -4.89; Si 5.32 -2.71 1.88; Si -5.40 0.08 -3.19; N -2.88 0.60 5.58; Si 5.56 -2.74 -1.67; Ni -3.83 5.01 -1.44; N 3.07 1.23 5.57; Ni 6.26 -0.50 1.72; Ni 3.89 -1.25 -5.14; Ni -3.84 5.02 1.82; Ni -1.28 4.38 -4.82; Ni 6.39 -0.53 -1.75; Ni -6.31 2.20 0.27; Si -0.45 0.15 -6.68; N 1.17 3.54 5.60; Ta 2.50 -4.73 4.09; N -1.82 3.26 5.61; Ta -2.07 4.93 4.16; N 0.89 -4.06 5.55; Ni 1.26 1.64 -6.68; Ni -1.21 2.40 -6.49; Ta -1.26 -0.06 7.00; Si 4.61 -5.49 0.00; Ta 1.71 0.24 7.01; Si 3.44 -6.05 2.02; Si -4.68 2.88 -4.77; Ni -6.30 2.23 -3.10; Ta 0.63 -2.40 6.99; Si -7.25 0.96 -1.41; Ta -0.18 2.58 7.02; Si 2.30 -1.85 -6.88; Ni 6.35 -4.01 0.14; N 4.94 -1.13 5.54; Si -2.93 -1.73 -6.70; Si 7.33 -1.75 -0.02; Si 3.05 -4.63 -5.14; Ni -3.73 1.63 -6.40; Si -7.33 0.88 1.97; Ni -1.30 -3.36 -6.74; Ta -6.14 2.08 4.13; N 3.89 -3.75 5.53; Ta -2.33 -2.69 6.98; Si -5.50 5.59 0.21; Ni -6.41 4.29 -1.47; Ni -3.84 5.04 -4.75; Ni -6.29 4.42 1.94; N -4.76 2.98 5.61; Ni 3.77 -6.79 -1.69; Ta 6.56 -1.74 4.14; Ta -4.99 4.61 4.16; Ta -3.14 2.28 7.02; Si 5.60 -2.75 -5.06; Si 4.79 -5.53 -3.32; Ni -3.82 7.12 0.19; Ni 1.46 -3.99 -6.89; N -5.84 0.35 5.60; Ta 3.60 -2.10 6.98; Si -2.94 3.88 -6.52; Ta 5.55 -4.41 4.03; Ta -4.22 -0.35 7.03; Ni 6.47 -0.55 -5.14; Ni 6.48 -4.01 -3.30; Si 7.36 -1.82 -3.41; Si 4.87 0.07 -6.81; Ni 7.65 -2.70 2.07; Ni 0.98 -0.59 -8.29; Ta 4.67 0.53 6.97; Si -5.44 5.61 -3.11; Si -5.44 0.09 -6.47; N 0.10 0.92 8.45; Ni -1.53 -0.93 -8.38; Si -2.23 1.39 -8.15; Ni 4.05 -3.39 -6.77; Ni -3.75 7.12 -3.07; N -0.98 -1.72 8.43; Ni 5.77 -6.25 1.88; N -3.65 5.61 5.62; Si -7.28 0.99 -4.77; N 1.99 -1.43 8.43; Ta 2.53 -4.74 6.98; Si 2.68 0.85 -8.34; Ta -2.06 4.93 7.04; Si 0.31 3.04 -8.32; Si 0.13 -2.76 -8.44; Ni -8.13 2.90 2.14; Si -8.04 3.81 0.13; Ni 6.31 -6.12 -1.54; N 2.82 -6.39 5.58; N -2.86 0.63 8.46; N 3.07 1.22 8.43; Ni -6.39 4.32 -4.77; Ni -3.95 -0.30 -8.22; Ni -6.26 2.24 -6.37; Ta -3.93 7.25 4.15; N 1.18 3.56 8.46; N -1.79 3.26 8.47; Si 7.60 -4.98 1.87; Ta 4.42 -7.05 4.16; Ni 3.92 -6.81 -5.00; Si -8.01 3.72 -3.14; Ni 3.96 -1.17 -8.42; Si 7.99 -4.64 -1.58; N 0.91 -4.06 8.42; Ni -1.40 4.58 -8.16; N 6.86 -3.45 5.55; Ta -6.10 2.00 7.03; Ni 8.90 -3.45 0.06; Ta 6.56 -1.80 6.99; Ta -5.01 4.64 7.04; N 4.95 -1.13 8.42; Si -4.87 2.12 -8.27; N -7.71 2.70 5.60; Ta 5.49 -4.43 6.97; Ta -1.24 -0.06 9.87; Si -5.28 8.20 1.99; N 3.87 -3.76 8.42; Ta -7.98 4.41 4.14; Ta 1.71 0.24 9.88; Si -5.42 5.46 -6.51; N 5.78 -6.08 5.58; Ni 6.42 -6.15 -4.86; Ni 9.02 -3.35 -3.25; Si 3.24 -4.69 -8.41; N -4.75 2.97 8.48; N -6.60 5.33 5.61; Ta 0.63 -2.40 9.87; Ni 6.61 -4.02 -6.66; Ta -0.17 2.58 9.91; Si 7.53 -1.89 -6.71; Si 5.13 -5.76 -6.82; N -5.83 0.34 8.48; Ni -3.71 7.10 -6.50; Ta 8.55 -4.13 4.15; Si -9.92 2.81 -1.46; Ni -3.91 5.10 -8.20; Si 5.65 -2.73 -8.38; Ta 0.69 1.22 -10.43; Si 8.08 -4.66 -4.90; Ni 6.60 -0.58 -8.32; Ta -3.13 2.28 9.91; Ta 2.79 2.88 9.88; Ta -0.41 -1.42 -10.58; Ta 3.59 -2.10 9.87; Ta -4.21 -0.35 9.91; N -3.66 5.61 8.49; Ta -2.36 0.84 -10.53; Ta -3.93 7.28 7.03; Si -7.92 3.72 -6.44; Ta 2.50 -1.15 -10.53; Ta 4.42 -7.07 7.01; Ta 4.67 0.53 9.86; Si -7.29 1.27 -8.26; Ta -1.30 3.46 -10.46; Ni -6.27 4.07 -8.20; Ta -3.39 -1.73 -10.49; N -5.50 7.97 5.61; Ta 2.51 -4.74 9.85; Si -9.76 2.78 -4.82; Ta 3.66 1.50 -10.55; Ta 1.45 -3.83 -10.50; Ta -2.06 4.92 9.93; N 0.14 0.93 11.30; N 6.83 -3.46 8.44; N -0.93 -1.71 11.28; Ta -7.96 4.36 7.02; N 1.96 -1.42 11.29; N 7.90 -0.83 8.43; N -2.83 0.59 11.29; Ni 4.07 -7.08 -8.32; Ni 9.15 -3.44 -6.43; Ta -5.34 0.61 -10.44; N -7.70 2.69 8.48; Ta -4.29 3.29 -10.44; N 3.06 1.21 11.29; Ta -6.09 1.99 9.94; Ta 4.32 -3.47 -10.52; N 5.76 -6.09 8.44; Ta 5.46 -0.90 -10.55; N -1.76 3.25 11.34; N 1.20 3.55 11.33; Ta 6.55 -1.81 9.89; N -6.62 5.33 8.48; N 0.90 -4.06 11.28; Ta -5.02 4.64 9.94; Ta -6.88 6.99 7.02; Ta 5.48 -4.44 9.88; Si -5.08 7.22 -8.36; N 4.95 -1.13 11.30; Si 7.57 -5.27 -8.34; Ta -3.15 5.89 -10.49; N 3.84 -3.76 11.27; Ta 3.29 -6.14 -10.58; N -4.77 2.97 11.38; N -5.82 0.31 11.37; N -5.54 7.97 8.46; Ta -3.94 7.28 9.92; Ta 4.40 -7.08 9.88; Ni 6.55 -7.43 -8.49; Ta -7.22 2.98 -10.50; Ta 7.34 -3.20 -10.46; N -3.66 5.61 11.35; Ta -6.09 5.62 -10.44; Ta -7.97 4.35 9.91; Ta 6.22 -5.82 -10.55; N 6.81 -3.46 11.33; N 7.88 -0.82 11.28; Ta -6.90 6.99 9.92; N -7.71 2.69 11.35; N 5.76 -6.09 11.30; N -6.64 5.34 11.36; Ta 5.15 -8.40 -10.58; N -5.55 7.97 11.33"}, "run_times": ["relaxations with the learned potential PET-MAD, which propose the guest's sites, 3 runs (96 to 277 atoms): 64 to 1,137 s each on 16 vCPUs (AMD EPYC, Intel Xeon).", "r²SCAN relaxation, 2 runs (96 atoms): 144 s each on 8 vCPUs (AMD EPYC, AMD EPYC 9755).", "r²SCAN single point, with a search for lower electronic states, in the DFT code, 2 runs (96 atoms): 378 to 654 s each on 8 vCPUs (AMD EPYC).", "PBEsol stresses of the perfect crystal, for its lattice, in the DFT code (8 atoms): 54 s on 16 vCPUs (AMD EPYC).", "PBEsol single point, with a search for lower electronic states, in the DFT code, 2 runs (96 atoms): 256 to 303 s each on 8 vCPUs (AMD EPYC, Intel Xeon).", "RPBE stresses of the perfect crystal, for its lattice, in the DFT code (8 atoms): 49 s on 16 vCPUs (AMD EPYC).", "RPBE single point, with a search for lower electronic states, in the DFT code, 2 runs (96 atoms): 254 to 293 s each on 8 vCPUs (AMD EPYC).", "r²SCAN relaxation, 11 runs (277 atoms): 680 to 1,683 s each on 16 vCPUs (AMD EPYC, AMD EPYC 9755, Intel Xeon).", "r²SCAN single point, with a search for lower electronic states, in the DFT code, 2 runs (277 atoms): 90 to 620 s each on one H200.", "r²SCAN relaxation, 11 runs (277 atoms): 24 to 47 s each on one H100.", "r²SCAN single point, with a search for lower electronic states, in the DFT code, 10 runs (277 atoms): 89 to 707 s each on one H100.", "PBEsol single point, with a search for lower electronic states, in the DFT code, 3 runs (277 atoms): 47 to 84 s each on one H100.", "PBEsol single point, with a search for lower electronic states, in the DFT code, 2 runs (277 atoms): 42 to 70 s each on one H200.", "RPBE single point, with a search for lower electronic states, in the DFT code, 3 runs (277 atoms): 55 to 89 s each on one H100.", "RPBE single point, with a search for lower electronic states, in the DFT code, 2 runs (277 atoms): 54 to 83 s each on one H200.", "r²SCAN relaxation (277 atoms): 28 s on one H200."]}